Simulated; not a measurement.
{"formula": "RbC10", "space_group": "Im-3", "property": "refractive index and optical absorption", "method": {"name": "r²SCAN by independent particles, moved to HSE06's gap, without excitons, local fields, phonons or spin–orbit coupling", "program": "dft", "known_error": "In our tests on 54 crystals with direct gaps over 1.2 eV, it missed the refractive index measured below the gap by 3% on average, while Abbe numbers were about a quarter too high, and absorption near the edge was often only half the measured."}, "notes": ["Coordinates of k are in the reciprocal axes of the conventional cell."], "caution": "Some of these results are doubtful; see the notes after them.", "values": {"refractive_index_at_long_wavelengths": 3.69, "electronic_permittivity": 13.7, "refractive_index_at_589_nm": 3.06, "abbe_number": null, "onset_of_direct_absorption_at_1_per_μm_eV": 0.85, "onset_above_band_gap_eV": 0.04, "onset_of_direct_absorption_at_10_per_μm_eV": 0.88, "direct_absorption_at_589_nm_per_μm": 22, "efficiency_of_an_ideal_solar_cell_0.5_μm_thick_by_direct_absorption_percent": 20.6}, "measured": ["Measured: electronic permittivity 7.1 (low-frequency limit of electronic response from energy loss function, EELS)."], "structure": {"cell": {"a": 11.581}, "sites": [["Rb", "12e", 0.2199, 0, 0.5], ["C", "24g", 0, 0.0615, 0.301], ["C", "48h", 0.0621, 0.2237, 0.1995], ["C", "48h", 0.1007, 0.1235, 0.262]], "relaxed_in": "r²SCAN", "starting_structure": "a measured one from the Crystallography Open Database"}, "ground_state": {"method": "r²SCAN", "program": "dft", "energy_above_hull_meV_per_atom": 248, "magnetic_order": "none"}, "notes_on_the_results": {"notes": ["Every transition is moved up by 0.10 eV, which makes the least direct gap 0.85 eV, as in HSE06. The band gap in HSE06 is 0.81 eV, and without phonons nothing is absorbed between the two.", "The transition across r²SCAN's least direct gap, at a point near k = (0.23, 0.23, 0.23), is forbidden or nearly so: its Kane energy 2|p|²/m is under 0.01 eV. The first transition at that point whose mean Kane energy is 1 eV or more lies 0.15 eV higher. But absorption is strong just above that gap, so the transition across the least direct gap doesn't describe the edge.", "Up to 8 eV, the mean ε₂, smoothed by 0.1 eV, has 5 peaks, of which the lowest in energy and the most prominent are 27 at 1.0 eV, 12 at 2.7 eV, 8.1 at 3.9 eV and 3.8 at 4.6 eV.", "Light of 589 nm lies above the direct gap, so the index there is the real part of a complex one, which we haven't tested and which can change fast with the wavelength. The index doesn't rise from 656 nm to 486, where it is 3.13 and 2.38, so it has no Abbe number.", "Sunlight (AM1.5G) offers 54.0 mA/cm² above the band gap of 0.81 eV, of which a film 500 nm thick on a mirror, with no reflection at its front, absorbs 43.2. With only the radiative loss of a perfect absorber with that gap, a film's efficiency would be 20.6%.", "The onsets share the error of HSE06's gap. In our tests on 27 semiconductors to which it gave under 1 eV, HSE06 missed the measured gap by 0.2 eV on average.", "The remaining notes are on the crystal's structure and ground state.", "At its size, the gap in r²SCAN is typically 20 to 40% too narrow, by our tests, and can be under half the real one."]}, "run_times": {"this_property": ["HSE06 single point with band energies (66 atoms, 3×3×3 k-mesh, bands at 4 k-points): 49 s on 32 vCPUs (AMD EPYC).", "r²SCAN single point with independent-particle optics (66 atoms, 4×4×4 k-mesh, 323 bands, k·p interpolation between the k-points): 39 s on 16 vCPUs (AMD EPYC).", "r²SCAN single point with independent-particle optics (66 atoms, 4×4×4 k-mesh, 1 k-point for the optics, 81 empty bands): 22 s on 16 vCPUs (AMD EPYC).", "Together these used 42 vCPU-minutes."]}}